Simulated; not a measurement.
{"what": "the Si 2p and O 1s XPS lines at a defect", "defect": "a dangling bond on Si, backed by three Si (a model of the Pb1 centre)", "place": "0.8 Å into the Si from interface 2, Si(001) under SiO₂", "stack": "SiO₂ on Si(001) (model 4)", "series": ["XPS lines: the dangling bonds of one stack, in a stack of SiO₂ on Si(001) (model 4)"], "model": "The clean cell has 280 atoms and is 11.5 × 11.5 Å in the plane. It repeats 18 Å of Si and 16 Å of amorphous SiO₂, with no vacuum. In the plane the Si has r²SCAN's lattice constant (a = 5.444 Å). The film is one small, fully bonded network of about 2.2 g/cm³, which stands in for the glass. The channel's atoms with one, two and three bonds to O number 1, 5 and 6 at interface 1, and 3, 2 and 6 at interface 2. The cell is one of 48 networks that were annealed by switching bonds under a model of springs, with six H atoms on chosen sorts of site. The learned potential PET-MAD relaxed the lowest, and r²SCAN chose among eight for a low energy, a clean gap, a small field in the channel and a usual density. The cell was aged until 47 anneals and pushes with PET-MAD proposed nothing that r²SCAN put 0.01 eV lower. r²SCAN then relaxed its atoms and its period. A real interface has many local structures, and this is only one.", "method": "XPS binding energies by ΔSCF in VASP 6.6.1, with plane waves to 420 eV and PAW potentials, in the screened hybrid HSE06, the meta-GGA r²SCAN and the GGA PBEsol, each self-consistent. A binding energy is the total energy with one core electron taken from one atom, less the ground state's, with the atoms held. The valence electrons relax about the hole. The hole is spherical and has no spin, and the other core electrons are frozen, so there are no multiplets, spin–orbit splittings, satellites or widths. The structures were relaxed beforehand in our DFT code's HSE06. The runs have the one k-point (¼, ¼, ¼). The electron leaves the cell, and the hole's periodic images are removed by this study's own solution of Komsa and Pasquarello's model, with the layers' calculated optical permittivities. That leaves a lone hole at its nearest interface, with the thick layer on each side going on for ever, and with any layer of under 8.5 Å between them as it is. No layer has free carriers. The defect has the lowest form that a search found near its site, from starts that were built by rule or proposed by learned potentials. It's named as it was built, and its bonds show what it became. Only a few of the added and near atoms have a hole. Most near ones were picked for a bond to an added atom or for the largest change of their potential in our DFT code, so they aren't typical. Each charge has the spin that a search for lower electronic states found in our DFT code, and keeps it with the hole. Of the charges that stayed at the defect, those given are up to three that HSE06 has lowest as the Fermi level crosses the gap of Si, with the one at its top, and the neutral one of a bare O vacancy. None under −4 was tried, and those over +4 only for some impurities and added protons. The defect's own images are removed by that model too, with static permittivities, and its cell is lined up with the clean stack at the far atoms. The PAW files are H, O and Si_GW. VASP's warning from BRMIX comes once, as a charged cell's run starts from neutral atoms' densities, and is harmless there. Where mixing didn't settle, a run went on by direct minimisation, and any error from FEXCP is that first try's.", "known_errors": "Against measurements, this study's HSE06 values (r²SCAN's at metals) were off on average by 0.32 eV (28.4%) in 55 shifts of atoms at interfaces or defects (with the right sign in 50 of the 51 of 0.3 eV or more), 0.33 eV (12.1%) in 16 shifts between layers (with the right sign in 16 of the 16 of 0.3 eV or more) and 0.42 eV (42% of a typical shift of 1 eV) in 38 lines counted from another element's or from a metal's Fermi level. Our marks are 25% with nine right signs in ten for each of the first two groups, and 0.5 eV for the third. By those, the first misses. Without GeO₂'s values, whose miss led us to change Ge's PAW file, the first group was 0.29 eV (26.6%) off, and the first misses. 49 more measured values have no calculated one. A measured peak's assignment to a bonding is itself often inferred, and some were measured on another shell, as Ga's and Ge's 3d. Of the shifts in the first two groups, Si's 36 were 0.20 eV (10.8%) off; O's 12 were 0.50 eV (32.1%) off. As a test of the frozen core, HSE06's shifts between gas molecules were set against all-electron ΔSCF in PySCF: Si 2p was, on average over 5 shifts, 0.26 eV (12%) too large; O 1s was, on average over 15 shifts, 0.02 eV (1%) off. In r²SCAN, a cell of twice the area moved six shifts in three clean stacks by up to 0.04 eV (4% of a shift of 1 eV), and a 4 × 4 mesh of k-points by up to 0.01. A shift between two layers includes this model's interface dipole. Its error can only be judged from the band offsets, which have the functional's own error too. In our DFT code's HSE06 its barrier for holes from Si into amorphous SiO₂, as a mean over its interfaces, is 0.81 eV (18%) under the median of 4 laboratories' measurements. Over this study's defects the size checks average 0.02, 0.03 and 0.07 eV at charges 0, ±1 and ±2 (about 9, 3 and 6% of the initial-state changes), though far-reaching forms have none. At ±3 and ±4, where few have one, the correction for the defect's images averages 0.4 eV (25%). No higher charge has one, so those are the least sure. ", "notes": ["An unpaired electron splits the lines of the atoms that it lies on, and the values are of the mean.", "No value is given where it wasn't run, as r²SCAN's hole had drawn electrons into an empty level. That is so in HSE06 for Si4 in charge 0.", "No value is given where the hole pulls an empty level under the filled ones, and draws electrons into it, which sudden photoemission need not do. That is so in r²SCAN and PBEsol for Si4 in charge 0."], "conventions": "A shift is positive where the binding energy is higher, and counts from a layer's mean line in the clean stack: Si 2p from that of the Si and O 1s from that of the amorphous SiO₂. A mean line is that of the layer's regular inner atoms, with their mean initial state and the mean screening of up to three of them. A shift's initial-state part is that of the core's Kohn–Sham level in the ground state, and its final-state part is the rest, which comes from how the hole is screened. Each binding energy is calculated as a difference from the same line in a gas, and put on an absolute scale by the measured Si 2p at 107.3 eV in SiH₄ (as given in Ozaki, arXiv:1607.05544, 2016) and O 1s at 539.9 eV in H₂O (as given in Huang, J. Chem. Theory Comput., 20, 7990, 2024). A shift uses no measured value. The valence edge of Si is its bulk's, at the layer's middle in the clean stack, in each functional's own bands, and a crystal's includes spin–orbit coupling. Its distance from this cell's last filled level is our DFT code's, with r²SCAN's for PBEsol. A measurement from the Fermi level is higher by that level's height over the edge. An IAO charge is an atom's charge in our DFT code's intrinsic atomic orbitals, in HSE06, without the hole. Atoms keep their numbers in the clean stack. A depth counts from the plane that divides two layers, which an interface's own atoms can lie on either side of. Both interfaces are Si(001) under SiO₂. Added atoms follow the last. A change is an atom's binding energy with the defect, less its own in the clean stack. Places in Å count from the defect's centre, with z across the layers. A size check is what a cell of twice the area, relaxed again, would add to a line's initial-state part, going by the potential at that atom in our DFT code's HSE06. The values don't include it.", "mean_lines_of_the_clean_stack": [{"line": "Si 2p", "layer": "Si", "inner_atoms": 81, "of_which_a_hole_counts_in_the_mean": 1, "shift_eV": "the zero", "Si 2p binding energy from the valence edge of Si, eV": {"HSE06": 99.18, "r²SCAN": 99.32, "PBEsol": 99.65}, "standard_deviation_of_their_initial_state_shifts_in_PBEsol_eV": 0.1, "slope_of_the_layer's_initial_state_shifts_along_z_in_PBEsol_eV_per_nm": 0.07, "part of the line that is screening by the other layers, in the continuum model, eV": 0.02}, {"line": "Si 2p", "layer": "amorphous SiO₂", "inner_atoms": 27, "of_which_a_hole_counts_in_the_mean": 3, "shift_eV": {"HSE06": 4.06, "r²SCAN": 4.19, "PBEsol": 3.8}, "Si 2p binding energy from the valence edge of Si, eV": {"HSE06": 103.25, "r²SCAN": 103.51, "PBEsol": 103.45}, "standard_deviation_of_their_initial_state_shifts_in_PBEsol_eV": 0.15, "slope_of_the_layer's_initial_state_shifts_along_z_in_PBEsol_eV_per_nm": 0.17, "part of the line that is screening by the other layers, in the continuum model, eV": -0.18}, {"line": "O 1s", "layer": "amorphous SiO₂", "inner_atoms": 60, "of_which_a_hole_counts_in_the_mean": 3, "shift_eV": "the zero", "O 1s binding energy from the valence edge of Si, eV": {"HSE06": 532.27, "r²SCAN": 532.61, "PBEsol": 532.78}, "standard_deviation_of_their_initial_state_shifts_in_PBEsol_eV": 0.14, "slope_of_the_layer's_initial_state_shifts_along_z_in_PBEsol_eV_per_nm": 0.17, "part of the line that is screening by the other layers, in the continuum model, eV": -0.17}], "the_same_atoms_in_the_clean_stack": [{"atom": "Si4", "place": "0.8 Å into the Si from interface 2", "bonds_angstrom": {"H122": 1.469, "Si13": 2.376, "Si10": 2.394, "Si9": 2.429}, "iao_charge": 0.02, "Si 2p shift, eV": {"HSE06": 0.24, "r²SCAN": 0.25, "PBEsol": 0.19}, "parts_of_PBEsol's_shift_eV": {"initial_state": -0.09, "final_state": 0.28}}, {"atom": "O262", "place": "1.2 Å into the amorphous SiO₂ from interface 2", "bonds_angstrom": {"Si149": 1.637, "Si9": 1.637}, "bond_angles_degrees": [130], "iao_charge": -0.9, "O 1s shift, eV": {"HSE06": -0.62, "r²SCAN": -0.65, "PBEsol": -0.65}, "parts_of_PBEsol's_shift_eV": {"initial_state": 0.1, "final_state": -0.75}}], "with_the_defect": [{"charge": "0", "net_spin_moment_mu_B": 1, "hirshfeld_spins_in_dft's_HSE06": {"Si4": 0.6}, "Fermi levels at which our DFT code's HSE06 has it lowest of the charges that stayed at the defect, in eV over the valence edge of Si where that layer comes nearest, in a gap of 1.13 eV": [0.0, 1.02], "place": "0.8 Å into the Si from interface 2", "atoms_with_a_hole": [{"atom": "Si4", "which": "0.0 Å from the defect's centre", "place": "0.8 Å into the Si from interface 2", "bonds_angstrom": {"Si13": 2.373, "Si10": 2.374, "Si9": 2.436}, "bond_angles_degrees": [106, 110, 114], "iao_charge": -0.09, "size_check_eV": -0.01}, {"atom": "O262", "which": "3.6 Å from the defect's centre", "place": "1.2 Å into the amorphous SiO₂ from interface 2", "bonds_angstrom": {"Si9": 1.636, "Si149": 1.637}, "bond_angles_degrees": [130], "iao_charge": -0.9, "O 1s shift, eV": {"HSE06": -0.64, "r²SCAN": -0.68, "PBEsol": -0.68}, "parts_of_PBEsol's_shift_eV": {"initial_state": 0.09, "final_state": -0.77}, "change_eV": {"HSE06": -0.02, "r²SCAN": -0.02, "PBEsol": -0.03}, "parts_of_PBEsol's_change_eV": {"initial_state": -0.01, "final_state": -0.02}, "size_check_eV": 0.0}], "near_atoms_angstrom": {"Si4": [0.0, 0.0, 0.0], "Si13": [0.57, 1.98, 1.18], "Si10": [0.62, -1.82, 1.4], "Si9": [-2.37, 0.04, -0.57], "O121": [-2.89, 1.54, -0.25], "O120": [-3.17, -0.78, 0.57], "O195": [1.52, -1.13, -2.79], "Si21": [-1.21, 1.95, 2.72], "O262": [-2.95, -0.39, -2.04], "Si19": [-1.13, -1.87, 2.96], "O182": [3.47, -0.36, -1.3], "Si136": [0.16, -3.82, 0.3], "Si16": [-2.99, -2.05, 1.58], "Si18": [-3.02, 2.3, 1.22], "Si154": [0.0, 4.0, 0.0], "Si134": [2.91, -0.31, -2.8], "O235": [0.94, -3.8, -1.14]}, "PBEsol's initial-state changes of the near atoms' lines, with no hole, eV": {"Si4 2p": 0.28, "Si13 2p": 0.11, "Si10 2p": 0.01, "Si9 2p": 0.07, "O121 1s": 0.02, "O120 1s": 0.02, "O195 1s": 0.05, "Si21 2p": 0.06, "O262 1s": -0.01, "Si19 2p": 0.01, "O182 1s": 0.0, "Si136 2p": -0.02, "Si16 2p": 0.0, "Si18 2p": 0.0, "Si154 2p": 0.0, "Si134 2p": 0.01, "O235 1s": -0.02}}, {"charge": "−1", "net_spin_moment_mu_B": 0, "Fermi levels at which our DFT code's HSE06 has it lowest of the charges that stayed at the defect, in eV over the valence edge of Si where that layer comes nearest, in a gap of 1.13 eV": [1.02, 1.13], "place": "0.5 Å into the Si from interface 2", "atoms_with_a_hole": [{"atom": "Si4", "which": "0.0 Å from the defect's centre", "place": "0.5 Å into the Si from interface 2", "bonds_angstrom": {"Si13": 2.389, "Si10": 2.403, "Si9": 2.436}, "bond_angles_degrees": [97, 102, 104], "iao_charge": -0.37, "Si 2p shift, eV": {"HSE06": -1.37, "r²SCAN": -1.33, "PBEsol": -1.16}, "parts_of_PBEsol's_shift_eV": {"initial_state": -1.15, "final_state": -0.01}, "change_eV": {"HSE06": -1.61, "r²SCAN": -1.59, "PBEsol": -1.34}, "parts_of_PBEsol's_change_eV": {"initial_state": -1.07, "final_state": -0.27}, "size_check_eV": -0.01}, {"atom": "O262", "which": "3.5 Å from the defect's centre", "place": "1.2 Å into the amorphous SiO₂ from interface 2", "bonds_angstrom": {"Si149": 1.625, "Si9": 1.663}, "bond_angles_degrees": [132], "iao_charge": -0.91, "O 1s shift, eV": {"HSE06": -1.34, "r²SCAN": -1.34, "PBEsol": -1.25}, "parts_of_PBEsol's_shift_eV": {"initial_state": -0.48, "final_state": -0.77}, "change_eV": {"HSE06": -0.72, "r²SCAN": -0.68, "PBEsol": -0.6}, "parts_of_PBEsol's_change_eV": {"initial_state": -0.58, "final_state": -0.02}, "size_check_eV": -0.02}], "near_atoms_angstrom": {"Si4": [0.0, 0.0, 0.0], "Si13": [0.36, 1.86, 1.46], "Si10": [0.42, -1.73, 1.61], "Si9": [-2.42, 0.01, -0.25], "O195": [1.45, -1.26, -2.56], "O121": [-3.03, 1.5, 0.05], "O120": [-3.32, -0.8, 0.87], "O262": [-3.06, -0.42, -1.72], "O182": [3.37, -0.4, -1.04], "Si134": [2.8, -0.37, -2.53], "Si21": [-1.36, 1.94, 3.03], "Si136": [0.01, -3.8, 0.61], "Si154": [-0.15, 3.94, 0.32], "Si19": [-1.26, -1.89, 3.23], "O207": [2.4, 1.14, -2.95], "O235": [0.77, -3.83, -0.85], "Si148": [0.39, -1.73, -3.66]}, "PBEsol's initial-state changes of the near atoms' lines, with no hole, eV": {"Si4 2p": -1.07, "Si13 2p": -0.45, "Si10 2p": -0.47, "Si9 2p": -0.56, "O195 1s": -0.33, "O121 1s": -0.47, "O120 1s": -0.49, "O262 1s": -0.58, "O182 1s": -0.31, "Si134 2p": -0.3, "Si21 2p": -0.4, "Si136 2p": -0.35, "Si154 2p": -0.33, "Si19 2p": -0.39, "O207 1s": -0.3, "O235 1s": -0.31, "Si148 2p": -0.26}}], "agreement_of_the_functionals_on_the_changes": {"margin": 0.1, "all methods": {"on_each_atom's_sign": {"agree": 2, "disagree": 0, "too_close_to_tell": 1}, "on_each_pair's_order": {"agree": 3, "disagree": 0}}, "r²SCAN against HSE06": {"on_each_atom's_sign": {"agree": 2, "disagree": 0, "too_close_to_tell": 1}, "on_each_pair's_order": {"agree": 3, "disagree": 0}, "mean_difference": 0.02, "mean_absolute_difference_as_percent_of_the_mean_size": 2.6, "mean_absolute_difference_in_changes_between_atoms_as_percent_of_their_mean_size": 2.5}, "PBEsol against HSE06": {"on_each_atom's_sign": {"agree": 2, "disagree": 0, "too_close_to_tell": 1}, "on_each_pair's_order": {"agree": 3, "disagree": 0}, "mean_difference": 0.127, "mean_absolute_difference_as_percent_of_the_mean_size": 17.0, "mean_absolute_difference_in_changes_between_atoms_as_percent_of_their_mean_size": 17.6}}, "median minutes for one hole on 32 CPUs, with each functional starting from the last one's orbitals": {"PBEsol": 6.3, "r²SCAN": 7.5, "HSE06": 31.0}, "run_times": ["single points of the ground state in VASP, in PBEsol, then r²SCAN, then HSE06, 3 runs (279 to 280 atoms): 2,492 to 5,294 s each on 32 vCPUs (AMD EPYC).", "single points with a core hole in VASP, in PBEsol, then r²SCAN, then HSE06, 12 runs (279 to 280 atoms): 1,581 to 4,835 s each on 32 vCPUs (AMD EPYC, Intel Xeon).", "single points with a core hole in VASP, in PBEsol, then r²SCAN (279 atoms): 1,266 s on 32 vCPUs (AMD EPYC)."]}